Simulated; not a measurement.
{"formula": "Zr2Mo3Mn", "space_group": "R-3m", "property": "magnetic moments under pressure", "method": {"name": "r²SCAN, from cells of slightly less and more volume with the shape and atoms relaxed, at 0 K", "program": "dft", "known_error": "In our tests of r²SCAN on three strongly magnetic metals, the net moment's fall with pressure was within 12% of the measured one in two of them, but three times too small in YFe₂, and in 29 crystals whose d ln m/d ln V was 1 or more, another meta-GGA found no magnetic order in half, and typically differed by a factor of two in the rest."}, "notes": ["The remaining notes are on the crystal's structure and ground state.", "r²SCAN can give a metal moments that are too large, or that the real one lacks, and can choose the wrong order."], "values": {"log_moment_slope_with_log_volume": 1.54, "hydrostatic_bulk_modulus_GPa": 166}, "structure": {"cell": {"a": 5.256, "c": 13.33}, "sites": [["Zr", "6c", 0, 0, 0.375], ["Mo", "9d", 0.5, 0, 0.5], ["Mn", "3a", 0, 0, 0]], "relaxed_in": "r²SCAN", "starting_structure": "a calculated one from the Alexandria database"}, "ground_state": {"method": "r²SCAN", "program": "dft", "energy_above_hull_meV_per_atom": 25, "magnetic_order": "antiferromagnetic"}, "notes_on_the_results": {"notes": ["With 2% less and more volume (steps of 0.02 in ln V), and the shape and atoms relaxed, in the same magnetic order, the pressure changes by +3.45 and −3.18 GPa, which is a bulk modulus of 166 GPa. Each 1% of volume changes a by 0.27% and c by 0.46%.", "The integral of the spin density's size, which is 0.72 μB per atom, changes by −3.14% when squeezed and by +3.01% when stretched, so d ln m/d ln V is 1.54."]}, "run_times": {"this_property": ["r²SCAN relaxation in a fixed cell, 7 runs (12 atoms, 500 k-points, spin-polarised): from 17 s (1 step) to 28 s (3 steps) on 16 vCPUs (AMD EPYC), summing to 2.6 min."]}}